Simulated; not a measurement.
{"formula": "SrPdF5", "space_group": "C2/c", "property": "a calculation that gave no result", "of": {"calculation": "a fit to the energies of spin orders", "settings": {"transition": "Néel"}}, "method": {"name": "a fit to the energies of spin orders, for the crystal as relaxed in r²SCAN", "program": "The DFT code for the ground state"}, "notes": ["Those differ slightly, which adds to the error of any difference between the runs, and can by itself fail a check.", "The remaining notes are on the crystal's structure and ground state.", "r²SCAN can choose the wrong magnetic order, or give one to a crystal that really has none."], "caution": "The crystal's structure or ground state is in some doubt; see the notes after the results.", "structure": {"cell": {"a": 9.561, "b": 6.575, "c": 8.405, "beta": 116.18}, "sites": [["Sr", "4e", 0, 0.4534, 0.25], ["Pd", "4a", 0, 0, 0], ["F", "4e", 0, 0.0707, 0.25], ["F", "8f", 0.0079, 0.2987, 0.9771], ["F", "8f", 0.2248, 0.0136, 0.6141]], "relaxed_in": "r²SCAN", "starting_structure": "a calculated one from the Alexandria database"}, "ground_state": {"method": "r²SCAN", "program": "dft", "energy_above_hull_meV_per_atom": 27, "magnetic_order": "antiferromagnetic"}, "notes_on_the_results": {"notes": ["The calculation in r²SCAN gave no ordering temperature. The couplings were to be fitted to the energies of collinear orders. 16 runs were made, in cells of up to 28 atoms, of which 11 are left out, for moments that changed their sizes or directions. The k-meshes have 24 to 48 points. That leaves too few to fix the couplings, so there are no values. Spins that turn over or change size with their order don't follow a Heisenberg model.", "The remaining notes are on the crystal's structure and ground state.", "Without a U, the gap in r²SCAN of a compound with moments on an open d shell can be several times too narrow."]}, "run_times": {"this_calculation": ["r²SCAN single point, 13 runs (spin-polarised): from 8 s (14 atoms, 48 k-points) to 19 s (28 atoms, 24 k-points) on 16 vCPUs (AMD EPYC), summing to 2.7 min.", "r²SCAN single point, 2 runs (14 atoms, 48 k-points, spin-polarised): 15 to 16 s each on 4 vCPUs (AMD EPYC).", "r²SCAN single point, 9 runs (28 atoms, 24 k-points, spin-polarised): 35 to 64 s each on 16 vCPUs (AMD EPYC), summing to 7.2 min.", "Together these used 2.7 vCPU-hours."]}}